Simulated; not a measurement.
{"formula": "InTeS", "space_group": "P2_1/c", "property": "spin–orbit splittings at the band edges", "method": {"name": "r²SCAN with spin–orbit coupling", "program": "dft", "known_error": "In our tests on 11 semiconductors with no atom heavier than tellurium, r²SCAN's split-off energies were typically 5% under the measured ones (in Carrier and Wei, arXiv:cond-mat/0403409), while its gaps are usually too narrow, and its spin splittings have had only one test against measurement (Sakano et al., arXiv:1205.3005)."}, "notes": ["The bands, and so the gap, were made self-consistent with spin–orbit coupling, with no atom moved.", "The crystal has an inversion, which with time reversal keeps every level twofold, so no band's spins are split.", "Coordinates of k are in the reciprocal axes of the conventional cell."], "caution": "The crystal's structure or ground state is in some doubt; see the notes after the results.", "values": {"r²SCAN_gap_without_the_coupling_eV": 0.13, "r²SCAN_gap_with_the_coupling_eV": 0.12, "valence_top_at": "near k = (0.25, 0.5, −0.5)", "conduction_bottom_at": "near k = (0.07, 0, −0.01)", "valence_spin_splitting_meV": 0, "valence_spin_splitting_coefficient_α_eV_Å": 0, "conduction_spin_splitting_meV": 0, "conduction_spin_splitting_coefficient_α_eV_Å": 0}, "structure": {"cell": {"a": 7.084, "b": 5.665, "c": 8.256, "beta": 90.53}, "sites": [["In", "4e", 0.1486, 0.1935, 0.3741], ["Te", "4e", 0.4785, 0.684, 0.6165], ["S", "4e", 0.0533, 0.7498, 0.8772]], "relaxed_in": "r²SCAN+rVV10", "starting_structure": "a calculated one from the Alexandria database"}, "ground_state": {"method": "r²SCAN+rVV10", "program": "dft", "energy_above_hull_meV_per_atom": 58, "magnetic_order": "none"}, "notes_on_the_results": {"notes": ["Without the coupling, neither edge is a threefold level that lies clear of the other bands, so no split-off energy is given.", "The remaining notes are on the crystal's structure and ground state.", "In r²SCAN+rVV10, a gap as narrow as this crystal's is often half the real one, or less."]}, "run_times": {"this_property": ["r²SCAN single point, 2 runs (12 atoms): 8 s (36 k-points) and 20 s (120 k-points) on 4 vCPUs (AMD EPYC).", "r²SCAN single point with band energies, 3 runs (12 atoms, 72 k-points): from 8 s (bands at 35 k-points) to 17 s (bands at 141 k-points) on 16 vCPUs (AMD EPYC), summing to 33 s.", "r²SCAN single point with band energies, 3 runs (12 atoms, 72 k-points): from 14 s (bands at 10 k-points) to 20 s (bands at 25 k-points) on 4 vCPUs (AMD EPYC), summing to 50 s.", "r²SCAN+SOC single point with band energies (12 atoms, 48 k-points, with a search for the band edges over many further k-points): 19 s on 16 vCPUs (AMD EPYC).", "Together these used 19 vCPU-minutes."]}}